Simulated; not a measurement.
{"formula": "ScMn2Co9", "space_group": "R-3m", "property": "magnetic ground state among collinear orders", "method": {"name": "r²SCAN", "program": "dft", "known_error": "On metals of V to Ni other than oxides and halides in our tests, it told rightly whether a magnet has a net moment or is an antiferromagnet in 82 of 96, made strong magnets' net moments 14% too large on average, and gave moments to 13 of 22 that have no magnetic order. Its competing phases and elements may have used any of our builds. Put on one zero, their energies agreed within 0.13 meV per atom in nine of ten, but about one magnetic run in fifty ended in another state."}, "notes": ["The moments are spins alone, and a site's is that within a sphere whose radius is about 0.4 of its atom's shortest bond.", "A label such as Co1 counts that element's sites, in the structure's order.", "Moments that are too large can reverse the polarisation's sign, as they do in iron.", "r²SCAN puts the magnetic metals Cr, Fe and Co too low in energy beside many of their compounds, so one that has been made can seem unstable, most of all where that element is among its competing phases.", "In our tests r²SCAN made most magnetic metals' net moments too large, a few by over half. A weak moment can be several times too large, and even a large one may not be real."], "caution": "Some of these results are doubtful; see the notes after them.", "values": {"magnetic_order": "ferromagnetic", "kind_of_order_is_decided_in_this_method": true, "net_moment_μB_per_formula_unit": 22.93, "magnetisation_T": 1.77, "site_moments_μB": {"Sc": -0.36, "Mn": 3.8, "Co1": 1.99, "Co2": 1.87, "Co3": 1.92}, "spin_polarisation_at_fermi_level_percent": -67, "list_of_orders": [{"order": "parallel spins", "energy_meV_per_magnetic_atom": 0}, {"order": "spins opposed in none of the Co1–Co3 pairs at 2.34 Å, all of the Co2–Co3 pairs at 2.40 Å, none at 2.42 Å and none of the Co3–Mn pairs at 2.71 Å", "energy_meV_per_magnetic_atom": 96}, {"order": "spins opposed in none of the Co1–Co3 pairs at 2.34 Å, none of the Co2–Co3 pairs at 2.40 Å, all at 2.42 Å and none of the Co3–Mn pairs at 2.71 Å", "energy_meV_per_magnetic_atom": 99}, {"order": "Co opposed to Mn (spins opposed in none of the Co1–Co3 pairs at 2.34 Å, none of the Co2–Co3 pairs at 2.40 Å, none at 2.42 Å and all of the Co3–Mn pairs at 2.71 Å)", "energy_meV_per_magnetic_atom": 157}]}, "structure": {"cell": {"a": 4.746, "c": 23.171}, "sites": [["Sc", "3a", 0, 0, 0], ["Mn", "6c", 0, 0, 0.1462], ["Co", "3b", 0, 0, 0.5], ["Co", "6c", 0, 0, 0.3346], ["Co", "18h", 0.1638, 0.8362, 0.2477]], "relaxed_in": "r²SCAN", "starting_structure": "a calculated one from the Alexandria database"}, "ground_state": {"method": "r²SCAN", "program": "dft", "energy_above_hull_meV_per_atom": 57}, "notes_on_the_results": {"notes": ["By their coarse meshes of k-points, the list's energies can be several meV off.", "The polarisation is averaged over about 0.1 eV, and is negative since it favours the minority spin.", "The opposed moments on Sc are too small to count in the order's name, and over 0.5 μB they would make it ferrimagnetic.", "This is the lowest state found from 21 collinear starts. The list's distances and energies, per Mn or Co atom, are from rougher runs with fewer k-points, on the structure relaxed from parallel spins. With the two compared states relaxed and with the full k-points, the best other state lies 88 meV per Mn or Co atom higher. The list leaves out further states, from +196 up."]}}